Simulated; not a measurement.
{"formula": "LaCoNi", "space_group": "Imma", "property": "magnetic moments under pressure", "method": {"name": "r²SCAN, from cells of slightly less and more volume with the shape and atoms relaxed, at 0 K", "program": "dft", "known_error": "In our tests of r²SCAN on three strongly magnetic metals, the net moment's fall with pressure was within 12% of the measured one in two of them, but three times too small in YFe₂, and in 29 crystals whose d ln m/d ln V was 1 or more, another meta-GGA found no magnetic order in half, and typically differed by a factor of two in the rest."}, "notes": ["The remaining notes are on the crystal's structure and ground state.", "r²SCAN puts the magnetic metals Cr, Fe and Co too low in energy beside many of their compounds, so one that has been made can seem unstable, most of all where that element is among its competing phases.", "r²SCAN can give a metal moments that are too large, or that the real one lacks, and can choose the wrong order."], "structure": {"cell": {"a": 4, "b": 8.367, "c": 6.996}, "sites": [["La", "4a", 0, 0, 0], ["Co", "4e", 0, 0.25, 0.331], ["Ni", "4e", 0, 0.25, 0.6589]], "relaxed_in": "r²SCAN", "starting_structure": "a calculated one from the Alexandria database"}, "values": {"log_moment_slope_with_log_volume": 1.47, "hydrostatic_bulk_modulus_GPa": 83.2}, "ground_state": {"method": "r²SCAN", "program": "dft", "energy_above_hull_meV_per_atom": 77, "magnetic_order": "antiferromagnetic"}, "notes_on_the_results": {"notes": ["With 2% less and more volume (steps of 0.02 in ln V), and the shape and atoms relaxed, in the same magnetic order, the pressure changes by +1.72 and −1.61 GPa, which is a bulk modulus of 83.2 GPa. Each 1% of volume changes a by 0.26%, b by 0.45% and c by 0.29%.", "The integral of the spin density's size, which is 0.93 μB per atom, changes by −3.11% when squeezed and by +2.78% when stretched, so d ln m/d ln V is 1.47."]}, "run_times": {"this_property": ["r²SCAN relaxation in a fixed cell, 6 runs (12 atoms, 360 k-points, spin-polarised): from 22 s (1 step) to 41 s (4 steps) on 16 vCPUs (AMD EPYC), summing to 3.2 min."]}}